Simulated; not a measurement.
{"film": "amorphous Al–Sn–Zn oxide (Al:Sn:Zn = 1:2:4)", "defect": "an oxygen vacancy", "series": "Oxygen vacancies in amorphous Al–Sn–Zn oxide (Al:Sn:Zn = 1:2:4), from site to site", "method": "Plane-wave PAW DFT in our DFT code, at the one k-point (¼, ¼, ¼) and at the film's own fixed lattice. r²SCAN found the structures, with the middle of a smooth cutoff at 330 eV in the searches and then at 540 eV. HSE06, DD-PBE0 and HISS are single points at those structures, at 510 eV. DD-PBE0 has 1/ε∞ = 0.287 of exact exchange, by the film's calculated ε∞, and HISS is a double range-separated hybrid. An even number of electrons was relaxed without spin, and then tested for a lower magnetic state in r²SCAN, but in the hybrids only at saddles with a narrow gap. \"HSE06, relaxed\" is no single point, but has each structure converged again in HSE06. At each charge DFT relaxed starting structures about the site, and for a full shell that stayed there a learned potential proposed more. The lowest form at the site was taken, which needn't be the lowest in the cell. Where hops were searched, it then settled, step by step, into any lower minimum that it reaches with its electrons kept, either over less than 0.2 eV or, if that minimum is no hop away, by a way no higher than its lowest hop. Values are for the settled form unless they say otherwise. A vacancy lies at that O site of the perfect film which is left over when all O are matched to those by the least movement, so it can move while trapped electrons stay on some of the same metals. An ionised one often settles at another site, and its main level then includes that move. Annealing, which wasn't done, would let an ionised one find lower sites and the glass close up further about it, and so raise its levels. Where no other start held two electrons, some moved metals or an O by 1 to 3 Å to make room for them, and how fast such a form arises is unknown. A formation energy has the Fermi level at the conduction edge, counts O from ½O₂ and H from ½H₂ at rest, and has Kumagai and Oba's correction for a charge's images. A level (q/q′) is the Fermi level at which those charges tie. Levels are counted from the same method's conduction edge in the perfect cell, with its atoms at rest, so a negative one is in the gap and a positive one in the band. That edge is at Γ, from a 2×2×2 mesh. Electrons that spread over more than a quarter of the atoms are the band's, and give no value. Atoms' shares and charges, lengths and harmonic wavenumbers are r²SCAN's. A free energy adds the ideal gas and three modes for each atom that comes or goes, and no other change in the film's vibrations or edges. To see whether the glass itself had relaxed, each full shell's form was undone, with any missing O put back in the best of up to 25 holes. A form one hop away wasn't, and may include such a gain. It's the end of one of the lowest few hops, and others may end lower. A metal counts as bonded to O and to H within 2.35 and 2.2 Å for Al, 2.6 and 2.35 Å for Sn and 2.5 and 2.25 Å for Zn. A bond to O is broken or made if it passes that by 0.15 Å on both sides. Coordinates are in Å from the O, the vacant site, the H or the middle of two H.", "film's_making": "The film is modelled by 6 cubic and periodic cells of 165 atoms, with no surface and no hydrogen of their own. They're fully oxidised (Al at +3, Sn at +4, Zn at +2), so no cation dopes them, and they have no carriers. A learned potential cooled each from a melt, at 30 K/ps from 1,900 to 700 K, at no pressure. Its cations began mixed at random, and cells so small can't show whether they would separate. r²SCAN relaxed the cells to zero pressure, though a cube keeps a shear stress, mostly of 1 to 2 GPa, and aged them: it put a vacancy (neutral, and +2) or a proton at each O, or a hydride beside each metal atom, relaxed, undid that and relaxed again, and kept forms that were over 0.04 eV lower with no O–O or metal–metal bond. A wider search can still find lower ones. A sputtered or ALD film isn't made so, and its structure may differ.", "known_errors": "A random sample of defects was repeated, across some tens of amorphous oxides of In or Sn with various other cations. At the same structures, 34 r²SCAN levels differed in VASP by 0.03 eV, and 70 formation energies by 0.05 (root mean squares; 2 and 4% of the gap). From each method's conduction edge, 136 levels lay on average 0.53 eV higher in r²SCAN than in the RPA with G₀W₀'s edge, and 0.38 higher in HSE06 (20 and 14% of G₀W₀'s gap). DD-PBE0's and HISS's differed from the RPA's by 2 and 4% of it (root mean squares), though their gaps are 19 and 23% wider. None of those was a one-electron level, or that of a hydroxyl's own search. The following tests are of the same methods in amorphous In–Ga–Zn oxides, and not in this film. At 34 sites r²SCAN's search was repeated with twice the effort and another seed. Of their 60 forms, 49 kept their energy within 0.05 eV. Seven came out lower, by up to 0.4 eV (about 30% of r²SCAN's gap), and four higher, by up to 0.75. Forms in five compositions were relaxed again in cells eight times as large, in r²SCAN at the lower cutoff and with no new search. Some bare vacancies then gave their electrons to the band, and fell by 0.4 to 1.5 eV (30% of r²SCAN's gap or more), so the small cell can hold forms that a film wouldn't. They were all three neutral ones whose filled level lay within 0.3 eV of the conduction edge, three of 13 from there to 0.7, and seven of nine at +1 within 0.6, but none of 13 deeper forms. With electrons kept at the defect, 39 levels moved by 0.05 eV (root mean square; 4% of that gap), and 81 formation energies by 0.06, but 20 others, in which more than five atoms move over 0.5 Å, by 0.18 (15%). Where the ionised vacancy barely stays at its site, how far it settles depends on the search. ", "lab_check": "Nothing that this method gives for defects in this film has been checked against measurements. Against six measured amorphous oxides with Sn or Mg, HSE06's gaps were on average 31% too narrow, and HISS's and DD-PBE0's 12 and 15% off (root mean squares). What follows is of the same method in oxides of In, Ga and Zn alone. We found no measured thermodynamic level or formation energy of this defect in an amorphous film, so those and their trends with composition are unchecked. In crystalline ZnO, each method makes the vacancy deep, with no stable +1 charge, as is observed. Its filled level's depth there was 32% (1.0 eV) less than its absorption peak's energy in HSE06, which misses our bar of 0.8 eV, and 9 to 11% less in DD-PBE0 and HISS. With no bar set, 53 neutral vacancies' filled levels in amorphous InGaZnO₄ were compared with the mean optical depths of states in two sorts of transistor, which were put down to vacancies only by comparison with DFT. On average HSE06's were 17 and 31% too shallow, DD-PBE0's 36 and 13% too deep, and HISS's within 15%. HSE06's gap of amorphous InGaZnO₄ is 21% under measured ones, and DD-PBE0's and HISS's are 8 to 9% over.", "cell": {"atoms": "Al10 Sn20 Zn40 O95", "side_Å": 12.73, "film's_density_g/cm³": 5.56}, "site": "cell 2, site 76 (AlSnZn2), an O that was chosen at random, apart from its cell's others", "that_O_in_the_perfect_film": {"its_metals_(and_how_many_O_each_has)": "Al at 1.84 Å (5 O), Sn at 2.03 Å (5 O), Zn at 2.15 Å (6 O), Zn at 2.18 Å (4 O)", "Bader_charge_e": -1.44, "electron's_potential_energy_over_the_mean_at_O_eV": -0.04, "atoms_within_3.5_Å_xyz": "O 0.00 0.00 0.00; Al -0.65 -1.13 1.30; Sn -0.13 -0.15 -2.02; Zn -0.87 1.95 0.18; Zn 1.96 -0.96 0.02; O -1.71 0.38 1.84; O 0.91 -2.21 1.12; O 1.50 -1.26 -1.88; O -1.10 1.61 -1.98; O 1.04 2.66 -0.39; O -1.93 -2.19 0.83; O 1.97 1.03 2.14; O -1.68 -1.31 -2.42; O -0.22 2.54 2.06; O -0.06 -1.06 3.12; Sn -0.05 0.93 3.20"}, "cell's_gap_eV": {"r²SCAN": 1.48, "HSE06": 2.63, "DD-PBE0": 3.69, "HISS": 3.54, "HSE06, relaxed": 2.71}, "calculated_static_permittivity_in_the_correction": 12.4, "charges": [{"charge": "+2", "starting_structures": "28, of which 4 went to another place or bonding", "has_settled_at_another_O_site": {"its_metals_(and_how_many_O_each_has)": "Al at 1.76 Å (4 O), Zn at 1.93 Å (4 O), Sn at 2.05 Å (5 O)", "Bader_charge_e": -1.45, "electron's_potential_energy_over_the_mean_at_O_eV": -0.05}, "from_the_chosen_site_Å": 4.89, "film's_change": {"furthest_move": "O by 2.28 Å", "move_over_0.5_Å": "5 O, 1 Al and 4 Zn", "bonds_broken": "1 Al–O, 3 Sn–O and 2 Zn–O", "bonds_made": "1 Al–O, 1 Sn–O and 4 Zn–O"}, "atoms_within_3.5_Å_xyz": "O 1.53 0.66 0.00; Zn 0.51 1.32 -1.40; Sn 1.18 0.81 1.87; O -1.59 -1.40 -1.42; Al -1.68 -2.00 0.24; O -0.29 -2.76 1.04; O -2.55 -0.86 1.33; O -0.53 1.48 2.58; O -0.54 2.94 -0.80; O 1.47 -0.94 2.67; O 0.90 0.87 -3.18", "formation_energy_eV": {"r²SCAN": 2.79, "HSE06": 2.99, "DD-PBE0": 3.89, "HISS": 3.77, "HSE06, relaxed": 3.09}, "of_which_the_images'_correction_in_r²SCAN_eV": 0.28, "formation_energy_at_the_chosen_site,_before_it_settles_eV": {"r²SCAN": 3.99, "HSE06": 4.27, "DD-PBE0": 5.22, "HISS": 5.21, "HSE06, relaxed": 4.36}}, {"charge": "+1", "starting_structures": "7, of which 1 gave electrons to the conduction band", "trapped_electrons": {"of_the_highest_filled_level": "Sn with 4 O has 29% (and gains 0.49 e)"}, "has_settled_at_another_O_site": {"its_metals_(and_how_many_O_each_has)": "Al at 1.93 Å (5 O), Sn at 2.04 Å (5 O), Sn at 2.22 Å (6 O), Zn at 2.44 Å (6 O)", "Bader_charge_e": -1.4, "electron's_potential_energy_over_the_mean_at_O_eV": 0.33}, "from_the_chosen_site_Å": 2.54, "film's_change": {"furthest_move": "O by 1.39 Å", "move_over_0.5_Å": "1 O, 2 Zn and 1 Sn", "bonds_broken": "1 Sn–O", "bonds_made": "3 Zn–O"}, "trapped_electrons'_Kohn–Sham_level_eV": {"r²SCAN": -0.37, "HSE06": -0.85, "DD-PBE0": -1.76, "HISS": -1.31, "HSE06, relaxed": -1.02}, "formation_energy_eV": {"r²SCAN": 3.75, "HSE06": 3.87, "DD-PBE0": 4.39, "HISS": 4.55, "HSE06, relaxed": 3.92}, "of_which_the_images'_correction_in_r²SCAN_eV": 0.11}, {"charge": "0", "starting_structures": "37, of which 6 gave electrons to the conduction band", "trapped_electrons": {"in_a_bond_or_lone_pair_whose_level_is_mixed_with_r²SCAN's_highest_valence_state,_or_lies_under_it": "Sn with 4 O (and gains 0.83 e), Zn with 3 O (and gains 0.33 e)", "closest_of_those_metals": "Sn–Zn at 2.73 Å, against 3.29 in the perfect film"}, "has_settled_at_another_O_site": {"its_metals_(and_how_many_O_each_has)": "Zn at 1.88 Å (4 O), Sn at 1.98 Å (5 O), Zn at 1.98 Å (4 O)", "Bader_charge_e": -1.26, "electron's_potential_energy_over_the_mean_at_O_eV": -0.28}, "from_the_chosen_site_Å": 2.72, "film's_change": {"furthest_move": "O by 2.65 Å", "move_over_0.5_Å": "1 O and 1 Zn", "bonds_broken": "1 Zn–O", "bonds_made": "1 Al–O and 2 Zn–O"}, "atoms_within_3.5_Å_xyz": "Sn -1.47 0.82 -0.28; Zn -0.09 -1.42 -0.98; Zn 0.37 0.80 2.42; O -1.47 1.21 1.85; O -1.09 1.83 -2.13; O 1.73 -2.23 -1.08; O -0.79 -2.98 0.09; O 3.11 0.52 -0.17; Zn -0.33 -2.50 1.98; O -0.55 -0.88 3.04; O -3.24 -0.09 -0.56", "trapped_electrons'_Kohn–Sham_level_eV": {"HSE06": -2.39, "DD-PBE0": -3.36, "HISS": -3.01, "HSE06, relaxed": -2.43}, "formation_energy_eV": {"r²SCAN": 2.98, "HSE06": 2.81, "DD-PBE0": 2.87, "HISS": 3.18, "HSE06, relaxed": 2.81}, "formation_energy_at_the_chosen_site,_before_it_settles_eV": {"r²SCAN": 3.86, "HSE06": 3.71, "DD-PBE0": 3.79, "HISS": 4.14, "HSE06, relaxed": 3.7}}], "level_(+2/0)_from_the_conduction_edge_eV": {"r²SCAN": 0.09, "HSE06": -0.09, "DD-PBE0": -0.51, "HISS": -0.29, "HSE06, relaxed": -0.14}, "stable_charge_at_the_conduction_edge,_before_any_hop": {"r²SCAN": "+2", "HSE06": "0", "DD-PBE0": "0", "HISS": "0", "HSE06, relaxed": "0"}, "those_methods_agree_on_it": false, "levels_with_every_charge_at_the_chosen_site_eV": {"(+2/0)": {"r²SCAN": -0.06, "HSE06": -0.28, "DD-PBE0": -0.72, "HISS": -0.53, "HSE06, relaxed": -0.33}}, "notes": ["At charge +2, the film doesn't go back once the defect is undone, but in r²SCAN stays 0.25 eV over where it began.", "At charge +1, in r²SCAN, the highest filled level lies over the conduction edge or within 0.6 eV of it, so in a larger cell the band may take its electrons."], "note_on_the_runs": "A run of rough relaxations has up to four, with the time of all and the steps of the longest.", "run_times": ["rough r²SCAN relaxations of a search, in our DFT code, 54 runs (164 to 165 atoms): 51 to 1,312 s each on 4 vCPUs (AMD EPYC, AMD EPYC 9755, Intel Xeon).", "relaxations with a learned potential, and not DFT, 2 runs (164 atoms): 7 to 9 s each on one shared H100.", "r²SCAN relaxation and single point, in our DFT code, 7 runs (164 to 165 atoms): 202 to 482 s each on 8 vCPUs (AMD EPYC, AMD EPYC 9755, Intel Xeon).", "single points in HSE06, DD-PBE0, HISS, with the search for lower states, in our DFT code, 6 runs (164 to 165 atoms): 37 to 133 s each on one H100.", "HSE06 relaxation and single point, in our DFT code, 6 runs (164 to 165 atoms): 21 to 64 s each on one H100.", "the molecule O₂ in each method, in our DFT code (2 atoms): 88 s on one H200.", "r²SCAN force constants by finite differences, in our DFT code (165 atoms): 247 s on 8 vCPUs (Intel Xeon).", "single points in r²SCAN, HSE06, DD-PBE0, HISS, with the search for lower states, in our DFT code (165 atoms): 121 s on one H100.", "single points in HSE06, with the search for lower states, in our DFT code (165 atoms): 36 s on one H100."]}